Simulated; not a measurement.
{"formula": "V12Al3C8", "space_group": "P6_3/mcm", "property": "dilute substitutional solute", "of": {"solute": "La"}, "method": {"name": "r²SCAN supercell, relaxed in a fixed cell and corrected for its strain", "program": "dft", "known_error": "In pure non-magnetic metals, plain r²SCAN missed 22 measured heats of solution by 0.13 eV on average and up to 0.5, 32 changes of volume by 0.6 Å³ and up to 3.8, with transition metals' the worst, and 18 bindings with a vacancy by 0.07 eV and up to 0.2, and all three heats at saturation were 0.3 to 0.7 eV too high; no compound was checked."}, "notes": ["One atom of La took the place of one of Al or V or C in a supercell of 138 atoms that repeats every 8.7 Å, and the atoms were relaxed in the fixed cell. Each of six unlike sites was calculated.", "An element's sites are numbered in the order in which the structure lists them."], "values": {"replaces": "Al", "heat_of_solution_from_its_element_eV": 2.84, "chemical_potential_of_the_replaced_atom_for_that_heat_from_its_element_eV": -0.76, "heat_of_solution_at_saturation_eV": 3.01, "change_of_volume_Å3_per_solute_atom": 12.5}, "structure": {"cell": {"a": 5.035, "c": 22.597}, "sites": [["V", "4e", 0, 0, 0.1527], ["V", "8h", "1/3", "2/3", 0.1561], ["V", "12k", 0.3551, 0, 0.0545], ["Al", "6g", 0.3289, 0, 0.25], ["C", "4d", "1/3", "2/3", 0], ["C", "12k", 0.3332, 0, 0.6065]], "relaxed_in": "r²SCAN", "starting_structure": "a calculated one from the Materials Project"}, "ground_state": {"method": "r²SCAN", "program": "dft", "energy_above_hull_meV_per_atom": 0, "magnetic_order": "none"}, "notes_on_the_results": {"notes": ["Its heat of solution on Al is 2.84 eV, counted from double hcp La (space group P6_3/mmc). That is for the growth of the host that favours the solute most, with a chemical potential, counted from the element at 0 K, of −0.76 eV for Al, in equilibrium with solid V₆C₅ from the Materials Project and solid V₂C from the Materials Project. The heat would be 4.08 eV on V2, 4.60 eV on V1, 5.00 eV on V3, 8.10 eV on C2 and 9.70 eV on C1, in the growth that favours each. So those differences needn't be site preferences. The La prefers the site of Al to that of V2 by 1.95 eV where the host is grown poorest in Al, the site of Al to that of V2 by 0.67 eV where it is poorest in V, and the site of Al to that of V2 by 1.92 eV where it is poorest in C. At saturation the heat on Al is 3.01 eV, with chemical potentials, counted from the elements at 0 K, of −0.17 eV for La and −0.76 eV for Al, in equilibrium with solid V₆C₅ from the Materials Project, solid LaAl from the Materials Project and solid V₂C from the Materials Project. The higher the heat at saturation, the less dissolves.", "With the La on Al, relaxing moves the nearest atoms: 6 V by 0.10 Å outwards; 6 Al by 0.09 Å outwards on average. The La ends 0.08 Å off the site, and as nearest neighbours has 6 V at 2.78 to 2.90 Å and 6 Al at 2.97 to 3.02 Å. By the cell's stress and the host's bulk modulus, each atom of La would swell the crystal by 12.5 Å³, or 116% of a mean atom's volume. For the fixed cell's strain, 0.05 eV has been taken off its energy there. For a large misfit, larger cells changed the heats by up to 0.2 eV in our three tests, and may change them by more. This state has no moments, and no run started with one on the solute.", "On V2 the La would change the volume by +18.6 Å³, and has 3 C at 2.41 Å and 3 Al at 2.79 Å. On V1 it would change the volume by +17.7 Å³, and has 3 C at 2.35 Å and 3 Al at 2.80 Å. On V3 it would change the volume by +15.6 Å³, ends 0.58 Å off the site, and has 5 C at 2.33 to 2.51 Å. On C2 it would change the volume by +15.7 Å³, and has 6 V at 2.38 to 2.55 Å and 4 C at 2.59 to 2.65 Å.", "No site between the atoms was calculated. Each cell was relaxed again after the La had been pushed 0.3 Å off its place, so that no symmetry could hold it. That gained no more than 0.02 eV. A lower form may still have been missed. Zero-point motion and the entropy of vibrations are left out."]}, "run_times": {"this_property": ["Choice of a supercell, 2 runs: 1 to 2 s each on 16 vCPUs (AMD EPYC).", "r²SCAN single point (46 atoms, 441 k-points): 70 s on 4 vCPUs (AMD EPYC 9R45).", "r²SCAN single point, 14 runs: from 18 s (46 atoms, 441 k-points) to 6.0 min (138 atoms, 147 k-points) on 16 vCPUs, summing to 50 min.", "r²SCAN relaxation in a fixed cell, 18 runs (138 atoms, 18 k-points): from 92 s (4 steps) to 8.3 min (12 steps) on 16 vCPUs, summing to 57 min.", "Together these used 29 vCPU-hours.", "Its runs, timed or not, include those on the perfect crystal, but not any shared ones behind its elements' energies and its competing phases."]}}